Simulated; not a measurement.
{"formula": "NbN", "space_group": "P-6m2", "property": "dilute substitutional solute", "of": {"solute": "Si"}, "method": {"name": "r²SCAN supercell, relaxed in a fixed cell and corrected for its strain", "program": "dft", "known_error": "In pure non-magnetic metals, plain r²SCAN missed 22 measured heats of solution by 0.13 eV on average and up to 0.5, 32 changes of volume by 0.6 Å³ and up to 3.8, with transition metals' the worst, and 18 bindings with a vacancy by 0.07 eV and up to 0.2, and all three heats at saturation were 0.3 to 0.7 eV too high; no compound was checked."}, "notes": ["One atom of Si took the place of one of Nb or N in a supercell of 64 atoms that repeats every 9.7 Å, and the atoms were relaxed in the fixed cell. Each of two unlike sites was calculated.", "The remaining notes are on the crystal's structure and ground state.", "A real form can lie above another if it is made at high pressure or temperature. DFT can also misrank two forms, as r²SCAN puts rutile above anatase, and hcp Co above bcc."], "caution": "Some of these results are doubtful; see the notes after them.", "values": {"replaces": "Nb", "heat_of_solution_from_its_element_eV": 2.72, "chemical_potential_of_the_replaced_atom_for_that_heat_from_its_element_eV": -1.63, "heat_of_solution_at_saturation_eV": 4.07, "change_of_volume_Å3_per_solute_atom": -1.3}, "structure": {"cell": {"a": 2.953, "c": 2.877}, "sites": [["Nb", "1a", 0, 0, 0], ["N", "1d", "1/3", "2/3", 0.5]], "relaxed_in": "r²SCAN", "starting_structure": "a calculated one from the Materials Project"}, "ground_state": {"method": "r²SCAN", "program": "dft", "energy_above_hull_meV_per_atom": 6, "magnetic_order": "none"}, "notes_on_the_results": {"notes": ["Its heat of solution on Nb is 2.72 eV, counted from Si (space group Fd-3m). That is for the growth of the host that favours the solute most, with a chemical potential, counted from the element at 0 K, of −1.63 eV for Nb, in equilibrium with N₂ gas at 1000 K and 1 bar. The heat would be 3.64 eV on N, in the growth that favours each. So those differences needn't be site preferences. The Si prefers the site of Nb to that of N by 2.06 eV where the host is grown poorest in Nb, and the site of N to that of Nb by 0.22 eV where it is poorest in N. At saturation the heat on Nb is 4.07 eV, with chemical potentials, counted from the elements at 0 K, of −0.56 eV for Si and −0.84 eV for Nb, in equilibrium with solid Si₃N₄ from the Materials Project and solid Nb₅Si₃ from the Materials Project. The higher the heat at saturation, the less dissolves.", "With the Si on Nb, relaxing moves the nearest atoms: 6 N by between 0.01 Å inwards and 0.13 Å outwards. The Si ends 0.42 Å off the site, and as nearest neighbours has 6 N at 1.97 to 2.66 Å and 1 Nb at 2.55 Å. By the cell's stress and the host's bulk modulus, each atom of Si would shrink the crystal by 1.3 Å³, or 12% of a mean atom's volume. This state has no moments, and no run started with one on the solute.", "On N the Si would change the volume by +11.8 Å³, and has 6 Nb at 2.35 Å.", "No site between the atoms was calculated. Each cell was relaxed again after the Si had been pushed 0.3 Å off its place, so that no symmetry could hold it. That lowered the cell's energy by 0.17 eV for the lone Si on Nb, and the results above are for that form. A lower form may still have been missed. Zero-point motion and the entropy of vibrations are left out.", "The remaining notes are on the crystal's structure and ground state.", "The crystal lies 6 meV per atom above another structure of this formula, one built by analogy with a form of TaN, in space group P-62m."]}, "run_times": {"this_property": ["Choice of a supercell: 4 s on 16 vCPUs (AMD EPYC).", "r²SCAN single point, 6 runs: from 8 s (2 atoms, 6,912 k-points) to 8.0 min (64 atoms, 3×3×3 k-mesh, spin-polarised) on 4 vCPUs, summing to 16 min.", "r²SCAN single point, 3 runs (64 atoms): from 70 s (3×3×3 k-mesh, spin-polarised) to 9.2 min (6×6×6 k-mesh) on 16 vCPUs, summing to 13 min.", "r²SCAN relaxation in a fixed cell, 6 runs (64 atoms, 3×3×3 k-mesh): from 27 s (5 steps) to 2.7 min (4 steps) on 16 vCPUs, summing to 7.3 min.", "r²SCAN relaxation in a fixed cell (64 atoms, 3×3×3 k-mesh, 4 steps): 96 s on 4 vCPUs (Intel Xeon 6975P-C).", "Together these used 6.8 vCPU-hours.", "Its runs, timed or not, include those on the perfect crystal, but not any shared ones behind its elements' energies and its competing phases."]}}